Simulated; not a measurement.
{"material": "PtSn₂ on AlSb(001)", "family": "metallic compounds on III–V and II–VI semiconductors", "design": {"semiconductor": "AlSb", "face": "(001)", "contact": "PtSn2"}, "name": "PtSn₂ on AlSb(001)", "semiconductor": "AlSb", "semiconductor_face": "(001)", "contact": "PtSn2", "contact_structure": "relaxed from COD 1539835", "contact_space_group": "Fm-3m", "spin": "none, so any magnetic order is left out", "terminating_element": null, "segregated_element": null, "method": "Periodic cells of alternating semiconductor and contact, each with two interfaces and its own orientation of the contact, which takes the strain. The learned potential PET-MAD chose each cell's endings and arrangement. Our DFT code then relaxed all but the semiconductor's middle in r²SCAN (PAW, 480 eV). A barrier joins r²SCAN's Fermi level to the bulk's HSE06 band edges through the electrostatic potential in that middle, with spin–orbit coupling in the valence edge. It and the interface energy are means of the cell's two interfaces. The interface energy is against the bulk semiconductor and the strained contact, whose strain energy is the learned potential's, at the chemical potentials given, and against the pure element for any added atoms. A relaxation has settled once its forces are under 0.12 eV/Å and the next step promises under 0.03 eV, or once they are under 0.35 eV/Å and two steps have gained under 0.03 eV.", "check_against_measurements": {"summary": "This method failed its comparison with measurements on such contacts. Against 47 published barriers of cleanly laid contacts on III–V crystals, nearly all pure metals and two on an antimony-covered face, it was 0.30 eV off (root mean square), and 0.19 eV too low on average. The difference between two contacts on one crystal was 0.22 eV off, which is worse than the 0.17 eV of predicting none, though the difference between two semiconductors under one metal did beat that. These compounds, the ordered alloys and interface energies are unchecked. So these values are this method's, and aren't known to be a real contact's.", "properties": {}}, "notes": ["with one cell, the barrier is that of the arrangement found, and another search could give a different one", "every interface is clean and at 0 K; the search lets the outer 3 to 4 Å of each crystal mix, which for a reactive metal can take up most or all of the contact, as that may be only 11 Å thick", "the search is short and can miss the lowest arrangement, and the barriers have no image lowering or band bending", "the k-mesh is shifted to leave out the zone's centre, so states at a band's very edge aren't sampled; a negative barrier means that the Fermi level lies in the band, and its size is rough", "VASP supplied the band edges' small steps from the k-mesh to the true extrema, and the spin–orbit shift"], "electron_barrier_eV": 0.8, "hole_barrier_eV": 0.78, "hse06_band_gap_eV": 1.57, "interface_energy_J_per_m2": 0.21, "values_are": "means over the cells", "cells_without_a_result": 0, "barrier_standard_error_eV": 0.37, "barrier_standard_error_is": "from the difference between a cell's two interfaces", "chemical_potentials_against_the_elements_eV": {"Al": -0.27, "Sb": -0.27, "Pt": -0.78, "Sn": -0.39}, "cells": [{"contact_face": "(100)", "contact_strains_percent": [-4.6, -4.6], "area_angstrom2": 38.2, "formula": "Al20Pt10Sb18Sn16", "electron_barrier_eV": 0.8, "hole_barrier_eV": 0.78, "interface_energy_J_per_m2": 0.21, "rough_electron_barriers_at_the_semiconductors_upper_and_lower_faces_from_the_field_in_its_middle_eV": [0.42, 1.17], "k_mesh": [4, 4, 1], "largest_force_eV_per_angstrom": 0.08, "relaxation_settled": true, "thickest_mixed_layer_angstrom": 0.0, "contact_atoms": 26, "contact_atoms_over_3.6_angstrom_from_the_semiconductors": 16, "structure_from_the_learned_potential": {"lattice_angstrom": [[4.37, 4.37, 0.0], [-4.37, 4.37, 0.0], [-2.167, -0.019, 43.047]], "species": ["Sn", "Sn", "Sn", "Sn", "Pt", "Pt", "Sb", "Sb", "Al", "Al", "Sb", "Sb", "Al", "Al", "Sb", "Sb", "Al", "Al", "Sb", "Sb", "Al", "Al", "Sb", "Sb", "Al", "Al", "Sb", "Sb", "Al", "Al", "Sb", "Sb", "Al", "Al", "Sb", "Sb", "Al", "Al", "Sb", "Sb", "Al", "Al", "Al", "Al", "Pt", "Pt", "Sn", "Sn", "Sn", "Sn", "Pt", "Pt", "Sn", "Sn", "Sn", "Sn", "Pt", "Pt", "Sn", "Sn", "Sn", "Sn", "Pt", "Pt"], "cartesian_positions_angstrom": [[-0.011, 6.57, -16.382], [-0.011, 2.199, -16.382], [-2.196, 4.384, -16.263], [2.174, 4.384, -16.263], [-0.01, 4.384, -14.767], [4.36, 4.384, -14.767], [-0.005, 6.57, -13.138], [-0.004, 2.2, -13.138], [-2.19, 6.558, -11.595], [2.18, 6.558, -11.595], [-2.185, 4.373, -10.05], [2.185, 4.373, -10.049], [-0.001, 4.374, -8.504], [4.369, 4.374, -8.504], [0.001, 2.188, -6.955], [0.001, 6.558, -6.955], [-2.185, 2.185, -5.408], [2.185, 2.185, -5.408], [-2.185, 4.37, -3.863], [2.185, 4.37, -3.863], [0.0, 0.0, -2.318], [0.0, 4.37, -2.318], [0.0, 2.185, -0.772], [0.0, 6.555, -0.772], [2.185, 6.555, 0.772], [2.185, 2.185, 0.772], [-2.185, 4.37, 2.318], [2.185, 4.37, 2.318], [0.0, 0.0, 3.863], [0.0, 4.37, 3.863], [0.0, 2.185, 5.408], [0.0, 6.555, 5.408], [-2.186, 2.185, 6.927], [2.184, 2.185, 6.927], [2.19, 4.37, 8.495], [-2.181, 4.37, 8.495], [0.004, 4.37, 10.002], [-4.367, 4.37, 10.002], [0.005, 2.185, 11.605], [0.005, 6.555, 11.606], [-2.177, 2.178, 13.387], [-2.177, 6.548, 13.387], [0.01, 8.736, 13.547], [0.01, 4.366, 13.547], [-2.175, 4.364, 14.692], [2.196, 4.364, 14.692], [-2.174, 6.553, 16.493], [-2.174, 2.183, 16.493], [0.011, 4.368, 16.547], [-4.359, 4.368, 16.547], [0.012, 6.552, 18.223], [0.012, 2.182, 18.223], [-4.36, 4.366, 19.935], [0.01, 4.366, 19.935], [-2.174, 2.181, 19.922], [-2.174, 6.551, 19.922], [-2.174, 4.365, 21.628], [2.196, 4.365, 21.628], [-2.176, 6.549, 23.308], [-2.176, 2.179, 23.308], [0.01, 4.365, 23.342], [-4.36, 4.365, 23.342], [0.009, 6.549, 25.009], [0.009, 2.179, 25.009]]}, "structure_relaxed_in_r2scan": {"lattice_angstrom": [[4.37, 4.37, 0.0], [-4.37, 4.37, 0.0], [-2.167, -0.013, 42.979]], "species": ["Sn", "Sn", "Sn", "Sn", "Pt", "Pt", "Sb", "Sb", "Al", "Al", "Sb", "Sb", "Al", "Al", "Sb", "Sb", "Al", "Al", "Sb", "Sb", "Al", "Al", "Sb", "Sb", "Al", "Al", "Sb", "Sb", "Al", "Al", "Sb", "Sb", "Al", "Al", "Sb", "Sb", "Al", "Al", "Sb", "Sb", "Al", "Al", "Al", "Al", "Pt", "Pt", "Sn", "Sn", "Sn", "Sn", "Pt", "Pt", "Sn", "Sn", "Sn", "Sn", "Pt", "Pt", "Sn", "Sn", "Sn", "Sn", "Pt", "Pt"], "cartesian_positions_angstrom": [[-0.009, 6.564, -16.346], [-0.009, 2.194, -16.346], [-2.194, 4.38, -16.184], [2.177, 4.38, -16.183], [-0.008, 4.379, -14.706], [4.362, 4.379, -14.706], [-0.005, 6.564, -13.119], [-0.005, 2.194, -13.119], [-2.19, 6.559, -11.593], [2.18, 6.559, -11.593], [-2.187, 4.374, -10.041], [2.183, 4.374, -10.041], [-0.002, 4.373, -8.5], [4.368, 4.373, -8.5], [-0.0, 2.187, -6.949], [-0.0, 6.557, -6.949], [-2.185, 2.185, -5.408], [2.185, 2.185, -5.408], [-2.185, 4.37, -3.863], [2.185, 4.37, -3.863], [0.0, 0.0, -2.318], [0.0, 4.37, -2.318], [0.0, 2.185, -0.772], [0.0, 6.555, -0.772], [2.185, 6.555, 0.772], [2.185, 2.185, 0.772], [-2.185, 4.37, 2.318], [2.185, 4.37, 2.318], [0.0, 0.0, 3.863], [0.0, 4.37, 3.863], [0.0, 2.185, 5.408], [0.0, 6.555, 5.408], [-2.185, 2.184, 6.938], [2.185, 2.184, 6.938], [2.188, 4.369, 8.486], [-2.182, 4.369, 8.486], [0.003, 4.369, 10.005], [-4.367, 4.369, 10.005], [0.004, 2.183, 11.604], [0.004, 6.553, 11.604], [-2.179, 2.18, 13.383], [-2.179, 6.55, 13.383], [0.009, 8.736, 13.575], [0.009, 4.366, 13.575], [-2.176, 4.365, 14.669], [2.194, 4.365, 14.669], [-2.174, 6.551, 16.492], [-2.174, 2.181, 16.492], [0.01, 4.366, 16.542], [-4.36, 4.366, 16.542], [0.011, 6.551, 18.28], [0.011, 2.181, 18.28], [-4.359, 4.366, 19.97], [0.011, 4.366, 19.97], [-2.174, 2.18, 19.954], [-2.174, 6.551, 19.954], [-2.174, 4.365, 21.66], [2.196, 4.365, 21.66], [-2.176, 6.55, 23.315], [-2.176, 2.18, 23.315], [0.01, 4.365, 23.331], [-4.36, 4.365, 23.331], [0.009, 6.551, 24.989], [0.009, 2.181, 24.989]]}}], "notes_on_the_results": {"notes": ["the chemical potentials given are in the middle of the range that the two crystals allow; the search could add or remove atoms at those, as if from a reservoir, and the interface energy includes what that gained; had the two crystals been their only source, with pure elements left over, the same cells would give about 0.7 J/m², or less if those elements reacted in turn"]}, "run_times": ["structure search with the learned potential PET-MAD (64 atoms): 309 s on 16 vCPUs (AMD EPYC).", "r²SCAN relaxation in our DFT code (64 atoms): 29 s on 16 vCPUs (AMD EPYC).", "r²SCAN single point in our DFT code (64 atoms): 193 s on 16 vCPUs (Intel Xeon)."]}